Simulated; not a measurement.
{"property": "binding energies and charge levels of a defect pair", "host": "α-Al₂O₃", "formula": "Al2O3", "space_group": "R-3c", "defect": "Si on a site of Al next to an interstitial H", "symbol": "Si_Al–H_i", "method": "The defects' values and the gaps are calculated by DFT, and not measured. The main ones are the hybrid HSE06's, with PBE0's and r²SCAN's beside them where those were obtained. The program is the DFT code, a plane-wave PAW code, at 420 eV, with one mean-value k-point in each supercell. In every functional the cell is held at r²SCAN's lattice, and the host's sites and the distances between them are r²SCAN's. At each charge r²SCAN relaxed many starts in the small cell (sites, bonds made or broken, spins and random moves), and the best of those in the main cell. HSE06 then relaxed the best few at the charges that might be stable, with further starts where a carrier might settle on one atom. PBE0, whose gap is wider, relaxed HSE06's lowest states again. Charged cells have Kumagai and Oba's correction (Phys. Rev. B 89, 195205), by our own code, with the static permittivity. Band edges are the perfect crystal's in the same functional, a hybrid's from a coarse mesh plus r²SCAN's change to a fine one, and they aren't shifted to the measured gap. As a check of the size, r²SCAN's lowest structures were relaxed again in the large cell. There is no spin–orbit coupling, dispersion term or vibrational energy. Each run's spin is collinear and fixed. Open shells with no net spin were tried only on dangling bonds in a covalent crystal, or where some moments had turned over by themselves. Holes on separate anions were mostly tried only with parallel spins, so their net spin is undecided.", "known_error": "Against 60 measured levels of pairs, most of them in Si and none a deep one in an oxide, this method's HSE06 missed by 0.09 eV on average and by at most 0.42, so close levels or spins may be in the wrong order, and 14 of the 60 came out metastable or at or beyond a band's edge. Against 18 measured binding energies HSE06 missed by 0.21 eV on average and by at most 0.74, nearly always binding too strongly. Other functionals' values weren't checked against measurements. Levels in wide-gap oxides and nitrides are probably less sure, since they move with the share of exact exchange. The large cell moved about 95% of r²SCAN's levels and bindings by 0.09 eV or less, though it tends to move a layered host's further. Searching 61 defects again, with three times the random moves, found a lower state in HSE06 for 5 of them, by 0.2 to 0.5 eV, and at 7 of 183 stable charges.", "definitions": "The two parts are nearest neighbours of their kinds of site, and an interstitial lies beside its partner or on an atom beside it. A binding energy is the separate parts' energy less the pair's, so it's positive where they attract. At a fixed charge the parts share it in the cheapest way that their counted states allow, which may leave a hole (h⁺) or an electron (e⁻) to the crystal. At a given Fermi level each has its own stable charge, and electrons come and go at that level. A neutral defect is the lowest of its neutral state and its charged ones with their carriers given to the crystal, at the band's edge or self-trapped. Each charge has the lowest sites, shape and spin that were found for it, so a level may join states on unlike sites. Levels are thermodynamic. Stable charges, structures and unlabelled values are HSE06's. A level at or just beyond an edge is of a localised state, and may lie inside the real gap, above all where HSE06's is too narrow. Another functional's values are for the same charges, from its own valence band, and may lie outside its own gap. They're left out where no such state was obtained in it, or its lowest isn't counted. A state isn't counted if a carrier has over 30% of its weight spread on the far half of the atoms, so shallow, hydrogen-like levels are missing, and such a donor or acceptor shows as charged across the gap. Nor is one in which the host breaks down at an extreme charge, by joining its anions with more holes than the parts bring or by further atoms leaving their sites, though most that have a milder charge's shape do count, as do most pairs with v_O at +2. Such states weren't searched in full. A state's energy is its cell's less the perfect cell's, with its electrons exchanged at the valence band's top and no reservoir for its atoms. Its nearest atoms are in Å from its middle. An atom's moment is the spin in its share of the cell, which can be a neighbour's dangling bond's. A small v is a vacancy.", "notes_with_values_in_HSE06_unless_they_name_another_method": ["Some of these results are doubtful; see the notes after them."], "band_gap_eV": {"HSE06": 8.11, "PBE0": 8.86, "r2SCAN": 7.14}, "binding_energies": {"at_fixed_charge": [{"reaction": "Si_Al(+1) + H_i(+1) → Si_Al–H_i(+2)", "binding_eV": {"HSE06": -0.37, "PBE0": -0.37, "r2SCAN": -0.38, "r2SCAN_in_the_large_cell": -0.39}}, {"reaction": "Si_Al(+1) + H_i(-1) → Si_Al–H_i(0)", "binding_eV": {"HSE06": 0.54, "PBE0": 0.54, "r2SCAN": 0.59, "r2SCAN_in_the_large_cell": 0.59}}, {"reaction": "Si_Al(0) + H_i(-1) → Si_Al–H_i(-1)", "binding_eV": {"HSE06": 1.74, "r2SCAN": 1.76}}, {"reaction": "Si_Al(-1) + H_i(-1) → Si_Al–H_i(-2)", "binding_eV": {"HSE06": 1.54, "PBE0": 1.54, "r2SCAN": 1.53, "r2SCAN_in_the_large_cell": 1.55}}], "by_fermi_level_in_HSE06": [{"fermi_level": "the valence band's top", "reaction": "Si_Al(+1) + H_i(+1) → Si_Al–H_i(+2)", "binding_eV": {"HSE06": -0.37}}, {"fermi_level": "mid-gap", "reaction": "Si_Al(+1) + H_i(+1) → Si_Al–H_i(+2)", "binding_eV": {"HSE06": -0.37}}, {"fermi_level": "the conduction band's bottom", "reaction": "Si_Al(-3) + H_i(-1) → Si_Al–H_i(-2) + 2 e⁻", "binding_eV": {"HSE06": 0.96}}], "between_neutral_defects_in_HSE06": {"binding_eV": {"HSE06": 3.28}, "with_their_carriers_in_the_crystal": []}}, "stable_charges_in_HSE06": [2, 0, -1, -2], "charge_transition_levels": [{"transition": "(+2/0)", "above_valence_band_eV": {"HSE06": 5.03, "PBE0": 5.42, "r2SCAN": 4.16, "r2SCAN_in_the_large_cell": 4.15}, "below_conduction_band_in_HSE06_eV": 3.07}, {"transition": "(0/-1)", "above_valence_band_eV": {"HSE06": 6.45, "PBE0": 6.84, "r2SCAN": 5.62, "r2SCAN_in_the_large_cell": 5.62}, "below_conduction_band_in_HSE06_eV": 1.65}, {"transition": "(-1/-2)", "above_valence_band_eV": {"HSE06": 6.62, "PBE0": 7.01, "r2SCAN": 6.02, "r2SCAN_in_the_large_cell": 5.99}, "below_conduction_band_in_HSE06_eV": 1.48}], "levels_of_metastable_charges_between": [{"transition": "(+2/+1)", "above_valence_band_eV": {"HSE06": 5.67, "r2SCAN": 4.7}, "below_conduction_band_in_HSE06_eV": 2.43}, {"transition": "(+1/0)", "above_valence_band_eV": {"HSE06": 4.39, "r2SCAN": 3.61}, "below_conduction_band_in_HSE06_eV": 3.71}], "parts_alone": {"Si_Al": {"stable_charges_in_HSE06": [1, -1, -2, -3], "charge_transition_levels": [{"transition": "(+1/-1)", "above_valence_band_eV": {"HSE06": 7.04, "PBE0": 7.43, "r2SCAN": 6.29, "r2SCAN_in_the_large_cell": 6.29}, "below_conduction_band_in_HSE06_eV": 1.06}, {"transition": "(-1/-2)", "above_valence_band_eV": {"HSE06": 7.74, "PBE0": 8.12, "r2SCAN": 6.89, "r2SCAN_in_the_large_cell": 6.83}, "below_conduction_band_in_HSE06_eV": 0.37}, {"transition": "(-2/-3)", "above_valence_band_eV": {"HSE06": 7.89, "PBE0": 8.27, "r2SCAN": 7.28, "r2SCAN_in_the_large_cell": 7.34}, "below_conduction_band_in_HSE06_eV": 0.22}], "levels_of_metastable_charges_between": [{"transition": "(+1/0)", "above_valence_band_eV": {"HSE06": 7.66, "r2SCAN": 6.78}, "below_conduction_band_in_HSE06_eV": 0.45}, {"transition": "(0/-1)", "above_valence_band_eV": {"HSE06": 6.43, "r2SCAN": 5.79}, "below_conduction_band_in_HSE06_eV": 1.68}]}, "H_i": {"stable_charges_in_HSE06": [1, -1], "charge_transition_levels": [{"transition": "(+1/-1)", "above_valence_band_eV": {"HSE06": 5.49, "PBE0": 5.87, "r2SCAN": 4.64, "r2SCAN_in_the_large_cell": 4.64}, "below_conduction_band_in_HSE06_eV": 2.62}], "levels_of_metastable_charges_between": [{"transition": "(+1/0)", "above_valence_band_eV": {"HSE06": 6.06, "PBE0": 6.45, "r2SCAN": 5.1, "r2SCAN_in_the_large_cell": 5.1}, "below_conduction_band_in_HSE06_eV": 2.04}, {"transition": "(0/-1)", "above_valence_band_eV": {"HSE06": 4.91, "PBE0": 5.3, "r2SCAN": 4.18, "r2SCAN_in_the_large_cell": 4.17}, "below_conduction_band_in_HSE06_eV": 3.19}]}}, "states": [{"method": "HSE06", "charge": 2, "stable_for_fermi_levels_eV": [0.0, 5.03], "net_spin_μB": 0, "structure": "One H lies between the sites, with 1 O at 0.99 Å. One Si lies on a 6-fold site of Al, with 6 O at 1.77 to 1.85 Å. Those two atoms are 2.45 Å apart.", "energy_eV": {"HSE06": -118.358}, "of_which_Kumagai_Oba_correction_eV": 0.706, "nearest_atoms": ["H -0.34 0.33 1.13", "Si 0.34 -0.33 -1.13", "O -0.45 0.97 1.88", "O -1.20 -0.36 -0.21", "O 1.16 -1.63 -0.25", "O 1.03 1.05 -0.26", "O 1.73 -0.33 -2.32", "O -0.39 -1.55 -2.30", "O -0.39 0.89 -2.32", "Al -2.17 1.10 0.59", "Al 0.40 -0.41 2.95", "Al 0.36 2.51 1.10", "O -0.41 -1.79 1.98", "O 1.97 -0.24 1.98", "O -1.13 2.41 -0.18"], "next_state_found": {"method": "HSE06", "higher_by_eV": {"HSE06": 0.06}, "net_spin_μB": 0, "structure": "One Si lies on a 6-fold site of Al, with 6 O at 1.75 to 1.85 Å and 1 H at 2.13 Å. One H lies between the sites, with 1 O at 1.00 Å. Those two atoms are 2.13 Å apart."}}, {"method": "HSE06", "charge": 1, "stable_for_fermi_levels_eV": null, "net_spin_μB": 1, "structure": "One H lies between the sites, with 2 Al at 1.91 to 1.96 Å and 6 O at 2.01 to 2.06 Å. One Si lies on a 6-fold site of Al, with 6 O at 1.76 to 1.88 Å. Those two atoms are 3.61 Å apart. Its largest moments, in μB, are 0.65 on H.", "energy_eV": {"HSE06": -112.685}, "of_which_Kumagai_Oba_correction_eV": 0.195}, {"method": "HSE06", "charge": 0, "stable_for_fermi_levels_eV": [5.03, 6.45], "net_spin_μB": 0, "structure": "One Si lies on a 6-fold site of Al, with 1 H at 1.39 Å and 5 O at 1.75 to 1.94 Å. One H lies between the sites, with 1 Si at 1.39 Å and 1 O at 1.76 Å. Those two atoms are 1.39 Å apart.", "energy_eV": {"HSE06": -108.293}, "of_which_Kumagai_Oba_correction_eV": 0, "nearest_atoms": ["Si -0.21 0.31 -0.59", "H 0.21 -0.31 0.59", "O -0.80 1.40 -1.82", "O 1.15 -1.77 0.32", "O -1.85 0.12 0.17", "O 0.65 1.74 0.21", "O -0.78 -1.09 -1.80", "O 1.32 0.13 -1.78", "O 1.59 0.18 2.43", "O -0.77 -1.40 2.44", "Al -0.03 -2.73 1.16"], "next_state_found": {"method": "HSE06", "higher_by_eV": {"HSE06": 0.03}, "net_spin_μB": 0, "structure": "One H lies between the sites, with 2 Al at 1.59 to 1.64 Å. One Si lies on a 6-fold site of Al, with 6 O at 1.80 to 1.82 Å. Those two atoms are 4.48 Å apart."}}, {"method": "HSE06", "charge": -1, "stable_for_fermi_levels_eV": [6.45, 6.62], "net_spin_μB": 1, "structure": "One H lies between the sites, with 1 Si at 1.41 Å, 1 Al at 1.77 Å and 3 O at 2.04 Å. One Si lies 0.62 Å from a 6-fold site of Al, with 1 H at 1.41 Å and 3 O at 1.80 Å. Those two atoms are 1.41 Å apart. Its largest moments, in μB, are 0.54 on Si.", "energy_eV": {"HSE06": -101.838}, "of_which_Kumagai_Oba_correction_eV": 0.123, "nearest_atoms": ["H 0.00 0.00 -0.70", "Si 0.00 0.00 0.70", "Al 0.00 0.00 -2.47", "O -1.78 0.10 0.48", "O 0.80 -1.60 0.48", "O 0.98 1.49 0.48", "O -0.97 -1.47 -1.74", "O 1.75 -0.10 -1.74", "O -0.79 1.57 -1.74"], "next_state_found": {"method": "HSE06", "higher_by_eV": {"HSE06": 0.18}, "net_spin_μB": 1, "structure": "One Si lies 0.96 Å from a 6-fold site of Al, with 1 H at 1.37 Å and 3 O at 1.77 Å. One H lies between the sites, with 1 Si at 1.37 Å, 6 O at 1.96 to 2.23 Å and 1 Al at 2.10 Å. Those two atoms are 1.37 Å apart. Its largest moments, in μB, are 0.48 on Si."}}, {"method": "HSE06", "charge": -2, "stable_for_fermi_levels_eV": [6.62, 8.11], "net_spin_μB": 0, "structure": "One Si lies between the sites, with 1 H at 1.39 Å, 3 O at 1.87 Å and 1 Al at 2.42 Å. One H lies on a 6-fold site of Al, with 1 Si at 1.39 Å, 6 O at 2.01 to 2.22 Å and 1 Al at 2.20 Å. Those two atoms are 1.39 Å apart.", "energy_eV": {"HSE06": -95.217}, "of_which_Kumagai_Oba_correction_eV": 0.582, "nearest_atoms": ["Si 0.00 0.00 0.83", "H 0.00 0.00 -0.56", "O -0.83 1.66 0.65", "O -1.03 -1.55 0.65", "O 1.85 -0.12 0.65", "O 0.76 1.40 -1.79", "O -1.59 -0.04 -1.79", "O 0.83 -1.36 -1.79", "Al 0.00 0.00 -2.76", "Al 0.00 0.00 3.25"], "next_state_found": {"method": "HSE06", "higher_by_eV": {"HSE06": 0.54}, "net_spin_μB": 0, "structure": "One H lies between the sites, with 1 Si at 1.45 Å, 1 Al at 1.77 Å and 3 O at 2.07 Å. One Si lies 0.52 Å from a 6-fold site of Al, with 1 H at 1.45 Å and 3 O at 1.95 to 1.96 Å. Those two atoms are 1.45 Å apart."}}, {"method": "HSE06", "charge": -3, "stable_for_fermi_levels_eV": null, "net_spin_μB": 1, "structure": "One Si lies between the sites, with 1 H at 1.39 Å and 3 O at 1.84 to 2.34 Å. One H lies on a 6-fold site of Al, with 1 Si at 1.39 Å, 6 O at 2.00 to 2.30 Å and 1 Al at 2.24 Å. Those two atoms are 1.39 Å apart. Its largest moments, in μB, are 0.39 on Si, 0.15 on Al and 0.10 on O.", "energy_eV": {"HSE06": -86.458}, "of_which_Kumagai_Oba_correction_eV": 1.368}, {"method": "HSE06", "charge": -4, "stable_for_fermi_levels_eV": null, "net_spin_μB": 0, "structure": "One Si lies between the sites, with 1 H at 1.40 Å, 2 O at 1.75 to 1.96 Å and 1 Al at 2.28 Å. One H lies on a 6-fold site of Al, with 1 Si at 1.40 Å, 6 O at 2.00 to 2.32 Å and 1 Al at 2.29 Å. Those two atoms are 1.40 Å apart. Of the host's other atoms, these have drawn apart: O–Al from 1.97 to 2.58 Å.", "energy_eV": {"HSE06": -78.332}, "of_which_Kumagai_Oba_correction_eV": 2.485}], "search": {"charges_tried": [-4, -3, -2, -1, 0, 1, 2], "r2SCAN_relaxations_in_the_small_cell": 432, "r2SCAN_relaxations_in_the_main_cell": 47, "HSE06_relaxations": 23}, "host_crystal": {"lattice": "relaxed in r²SCAN", "primitive_cell_Å": ["-4.7587 0.0000 0.0000", "2.3794 -4.1212 0.0000", "-2.3794 1.3737 4.3315"], "atoms_Å": ["Al -4.7587 0.0000 1.9243", "Al 0.0000 -2.7474 2.4072", "Al -2.3794 -1.3737 0.2415", "Al -2.3794 -1.3737 4.0901", "O -3.3008 0.0000 3.2487", "O -1.4579 -2.7474 1.0829", "O -3.1083 -2.8586 3.2487", "O -1.6504 0.1112 1.0829", "O -0.7289 -1.2626 3.2487", "O -4.0298 -1.4849 1.0829"], "static_permittivity_in_r2SCAN_xx_yy_zz": [9.3, 9.3, 11.3], "supercells": {"small": {"atoms": 80, "nearest_image_Å": 9.5}, "main": {"atoms": 190, "nearest_image_Å": 12.7, "matrix": [[-2, -3, -1], [0, 2, -1], [3, 0, -1]], "k_point": [0.23, -0.23, -0.25]}, "large": {"atoms": 380, "nearest_image_Å": 16.1}}}, "notes_on_the_results": {"notes_with_values_in_HSE06_unless_they_name_another_method": ["Si_Al–H_i(-2) has the H on a site of Al and the Si between the sites, so its binding includes that exchange.", "Si_Al(-2) has more electrons than such parts usually hold, near the conduction band, so some may be the host's own.", "Si_Al(-3) has more electrons than such parts usually hold, near the conduction band, so some may be the host's own."]}, "run_times": ["search of many r²SCAN relaxations, four at a time, in the small cell, 11 runs (80 to 81 atoms): 536 to 1,074 s each on 16 vCPUs (AMD EPYC).", "r²SCAN relaxation, in the main cell, 48 runs: 32 to 163 s each on 8 vCPUs (AMD EPYC, Intel Xeon).", "HSE06 band edges, in the primitive cell (10 atoms): 9 s on 32 vCPUs (AMD EPYC).", "r²SCAN band edges, in the primitive cell, 2 runs (10 atoms): 8 to 29 s each on 32 vCPUs (AMD EPYC).", "HSE06 relaxation, in the main cell, 24 runs: 5 to 12 s each on one H100.", "r²SCAN relaxation, in the large cell: 32 s on 32 vCPUs (AMD EPYC).", "r²SCAN relaxation, in the large cell, 4 runs: 6 to 7 s each on one H100.", "PBE0 relaxation, in the main cell, 5 runs: 5 to 10 s each on one H100.", "PBE0 band edges, in the primitive cell (10 atoms): 10 s on 32 vCPUs (AMD EPYC)."]}